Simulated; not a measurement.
{"material": "Cr(110) on Si-ended Ti₃SiC₂(0001) (312 MAX structure)", "family": "metal films on ceramics with which they would react", "design": {"metal": "Cr(110)", "substrate": "Ti3SiC2(0001):Si"}, "interface": "Cr(110) on Si-ended Ti₃SiC₂(0001) (312 MAX structure)", "metal_structure": "bcc", "model": "A clean film on a clean face, at 0 K. It is strained to a common cell with at least six of its atoms to a layer, and never to a smaller one or a multiple of that, even where the two lattices match, so it usually meets the face at many different sites. The work of adhesion is the work to part them, or twice the metal's surface energy if that is less. The contact angle follows from it by the Young–Dupré equation.", "method": "r²SCAN+rVV10 with PAW at 450 eV, in our DFT code. The learned potential PET-MAD searched for the face's reconstruction and the film's placing, and DFT relaxed the lowest that it found, with the ceramic's lower half held and the film's outer layers rigid. There is no dipole correction. Each material's crystal and surface energy, and an insulator's band edges, were calculated once beforehand, and aren't among this design's timed runs.", "check_against_measurements": {"summary": "This method failed its check. On 45 pairs that would react, changes in the work of adhesion were 1.3 J/m² from those of liquid drops, mostly read at second hand, where 0.45 was allowed and predicting none gives 0.94. Under half of the large changes had the right sign. The drops' works were divided by 0.78, for temperature. A real drop lies on the products of its reaction, while this film lies on the unreacted crystal. The angle was not scored, and the height and any barrier are unchecked.", "properties": {}}, "warnings": ["This face's ending names its highest atoms, or an ionic crystal's highest cation, which needn't make up its whole outer plane.", "This method makes chromium far too magnetic, with 2.4 to 2.8 μB inside test films and a lattice constant of 2.945 Å in our DFT code, and 2.7 μB and 2.950 Å for the crystal in VASP, against a measured 0.62 μB and 2.884 Å (as quoted by Harris-Lee et al. 2021, arXiv:2103.02532). Held nonmagnetic, in cells of other strains, its surface energy was a quarter higher, and its work to part about 0.1 J/m² higher on three oxides and 1.0 higher on one nitride. So its values needn't be real chromium's.", "The pair was screened for reactions by a potential with no spin, which can miss this metal's."], "caution": "Some of these results are doubtful; see the notes after them.", "work_of_adhesion_J_per_m2": 3.91, "work_to_part_J_per_m2": 3.91, "work_to_part_before_sides_relax_J_per_m2": 4.5, "work_to_part_by_PET_MAD_J_per_m2": 5.29, "given_back_as_sides_relax_J_per_m2": {"film": 0.25, "ceramic": 0.35}, "contact_angle_degrees": 76, "metal_surface_energy_J_per_m2": 3.13, "ceramic_surface_energy_mean_of_both_faces_J_per_m2": 3.21, "first_layer_above_highest_ceramic_atom_angstrom": 1.83, "first_layer_to_nearest_ceramic_atom": {"Cr–Ti": {"least_angstrom": 3.94, "mean_angstrom": 4.11, "film_atoms": 12, "film_atoms_near_the_least": 10, "near_means_within_angstrom": 0.35}, "Cr–C": {"least_angstrom": 5.17, "mean_angstrom": 5.26, "film_atoms": 12, "film_atoms_near_the_least": 12, "near_means_within_angstrom": 0.35}, "Cr–Si": {"least_angstrom": 2.42, "mean_angstrom": 2.5, "film_atoms": 12, "film_atoms_near_the_least": 12, "near_means_within_angstrom": 0.35}}, "in_the_top_angstrom_of_a_cell_of_the_bare_face": "1 Si", "area_angstrom2": 81.2, "film_principal_strains": [0.061, 0.0395], "angle_as_laid_between_film_shortest_in_plane_bond_and_face_shortest_repeat_degrees": 19.1, "k_mesh": [5, 2, 1], "crystals": ["Ti₃SiC₂ is indexed in P63/mmc, with a = 3.062 Å, c = 17.650 Å, as DFT relaxed it. It started from the Crystallography Open Database's entry 9009647, which PET-MAD relaxed first."], "structure_relaxed_by_PET_MAD": {"cell_angstrom": [[-4.592, 2.651, 0.0], [-7.654, -13.257, 0.0], [0.0, 0.0, 34.2]], "elements": ["Ti", "Ti", "Ti", "Ti", "Ti", "Ti", "Ti", "Ti", "Ti", "Ti", "C", "C", "C", "C", "C", "C", "C", "C", "C", "C", "Ti", "Ti", "Ti", "Ti", "Ti", "Ti", "Ti", "Ti", "Ti", "Ti", "C", "C", "C", "C", "C", "C", "C", "C", "C", "C", "Ti", "Ti", "Ti", "Ti", "Ti", "Ti", "Ti", "Ti", "Ti", "Ti", "Si", "Si", "Si", "Si", "Si", "Si", "Si", "Si", "Si", "Si", "Ti", "Ti", "Ti", "Ti", "Ti", "Ti", "Ti", "Ti", "Ti", "Ti", "C", "C", "C", "C", "C", "C", "C", "C", "C", "C", "Ti", "Ti", "Ti", "Ti", "Ti", "Ti", "Ti", "Ti", "Ti", "Ti", "C", "C", "C", "C", "C", "C", "C", "C", "C", "C", "Ti", "Ti", "Ti", "Ti", "Ti", "Ti", "Ti", "Ti", "Ti", "Ti", "Si", "Si", "Si", "Si", "Si", "Si", "Si", "Si", "Si", "Si", "Cr", "Cr", "Cr", "Cr", "Cr", "Cr", "Cr", "Cr", "Cr", "Cr", "Cr", "Cr", "Cr", "Cr", "Cr", "Cr", "Cr", "Cr", "Cr", "Cr", "Cr", "Cr", "Cr", "Cr", "Cr", "Cr", "Cr", "Cr", "Cr", "Cr", "Cr", "Cr", "Cr", "Cr", "Cr", "Cr", "Cr", "Cr", "Cr", "Cr", "Cr", "Cr", "Cr", "Cr", "Cr", "Cr", "Cr", "Cr"], "positions_angstrom": [[-9.184, -8.837, 5.5], [-7.653, -11.488, 5.5], [-7.653, -6.186, 5.5], [-6.122, -8.837, 5.5], [-6.122, -3.534, 5.5], [-4.591, -6.186, 5.5], [-4.591, -0.883, 5.5], [-3.06, -3.534, 5.5], [-10.714, -11.488, 5.5], [-1.53, -0.883, 5.5], [-7.653, -9.721, 6.531], [-10.714, -9.721, 6.531], [-6.122, -7.069, 6.531], [-9.184, -7.069, 6.531], [-4.591, -4.418, 6.531], [-7.653, -4.418, 6.531], [-3.061, -1.767, 6.531], [-6.122, -1.767, 6.531], [-9.184, -12.372, 6.531], [-4.591, 0.885, 6.531], [-10.715, -7.953, 7.865], [-9.184, -10.605, 7.865], [-9.184, -5.302, 7.865], [-7.653, -7.953, 7.865], [-7.653, -2.651, 7.865], [-6.122, -5.302, 7.865], [-6.122, 0.001, 7.865], [-4.592, -2.651, 7.865], [-12.245, -10.605, 7.865], [-3.061, 0.001, 7.865], [-9.184, -8.837, 9.128], [-7.653, -11.488, 9.128], [-7.653, -6.186, 9.128], [-6.123, -8.837, 9.128], [-6.123, -3.534, 9.128], [-4.592, -6.186, 9.128], [-4.592, -0.883, 9.128], [-3.061, -3.534, 9.128], [-10.715, -11.488, 9.128], [-1.53, -0.883, 9.128], [-7.654, -9.721, 10.231], [-10.715, -9.721, 10.231], [-6.123, -7.07, 10.231], [-9.184, -7.07, 10.231], [-4.592, -4.418, 10.231], [-7.654, -4.418, 10.231], [-3.061, -1.767, 10.231], [-6.123, -1.767, 10.231], [-9.184, -12.372, 10.231], [-4.592, 0.884, 10.231], [-6.123, -10.605, 12.272], [-9.185, -10.605, 12.272], [-4.592, -7.954, 12.272], [-7.654, -7.954, 12.272], [-3.062, -5.303, 12.272], [-6.123, -5.303, 12.272], [-1.531, -2.651, 12.272], [-4.592, -2.651, 12.272], [0.0, 0.0, 12.272], [-3.062, -0.0, 12.272], [-7.65, -9.723, 14.304], [-10.712, -9.722, 14.308], [-6.121, -7.069, 14.307], [-9.18, -7.071, 14.305], [-4.589, -4.419, 14.308], [-7.652, -4.418, 14.306], [-3.057, -1.768, 14.305], [-6.12, -1.769, 14.304], [-1.529, 0.885, 14.306], [-4.59, 0.885, 14.307], [-9.18, -8.843, 15.41], [-7.652, -11.492, 15.413], [-7.651, -6.186, 15.412], [-6.118, -8.842, 15.409], [-6.122, -3.538, 15.413], [-4.591, -6.187, 15.416], [-4.587, -0.888, 15.409], [-3.057, -3.541, 15.41], [-10.714, -11.489, 15.416], [-1.528, -0.884, 15.412], [-6.121, -10.611, 16.718], [-9.181, -10.612, 16.717], [-4.594, -7.95, 16.702], [-7.647, -7.961, 16.711], [-3.058, -5.31, 16.717], [-6.122, -5.292, 16.715], [-1.524, -2.658, 16.711], [-4.59, -2.657, 16.718], [0.001, 0.011, 16.715], [-3.063, 0.004, 16.702], [-7.628, -9.731, 17.978], [-10.721, -9.715, 18.025], [-6.134, -7.078, 18.004], [-9.181, -7.088, 17.978], [-4.598, -4.412, 18.025], [-7.654, -4.408, 18.011], [-3.058, -1.785, 17.978], [-6.097, -1.777, 17.978], [-9.184, -12.362, 18.011], [-4.603, 0.876, 18.004], [-9.149, -8.884, 19.084], [-7.645, -11.441, 19.152], [-7.676, -6.179, 19.06], [-6.086, -8.851, 19.108], [-6.114, -3.487, 19.152], [-4.636, -6.18, 19.103], [-4.556, -0.897, 19.108], [-3.026, -3.581, 19.084], [-3.105, 1.774, 19.103], [-1.553, -0.876, 19.06], [-5.452, -10.42, 21.203], [-9.343, -10.877, 21.231], [-4.447, -7.901, 21.169], [-7.554, -9.077, 21.417], [-3.22, -5.574, 21.231], [-6.515, -5.154, 21.149], [-1.431, -3.774, 21.417], [-3.922, -2.465, 21.203], [-8.045, -13.108, 21.149], [-2.916, 0.053, 21.169], [-6.163, 0.883, 22.696], [-6.249, 3.472, 23.164], [-10.361, -0.509, 22.777], [-10.086, -6.236, 23.017], [-9.888, -3.35, 22.909], [-14.13, -6.647, 22.965], [-8.555, 1.718, 23.017], [-3.765, 1.952, 22.909], [-8.007, -1.344, 22.965], [-12.286, -4.42, 22.696], [-7.78, -4.482, 23.164], [-11.892, -8.463, 22.777], [-8.195, 0.126, 24.757], [-8.491, 3.238, 24.778], [-7.888, -2.895, 24.815], [-12.037, -6.513, 24.676], [-12.277, -3.461, 24.773], [-11.708, -9.642, 24.762], [-6.154, 1.841, 24.773], [-14.011, -8.198, 24.815], [-5.914, -1.211, 24.676], [-10.022, -4.716, 24.778], [-10.177, -1.688, 24.762], [-9.725, -7.828, 24.757], [-6.018, 0.346, 26.618], [-6.273, 3.44, 26.618], [-10.355, -0.096, 26.618], [-9.845, -6.282, 26.618], [-10.1, -3.189, 26.618], [-14.182, -6.724, 26.618], [-8.314, 1.672, 26.618], [-3.977, 2.114, 26.618], [-8.059, -1.421, 26.618], [-12.141, -4.956, 26.618], [-7.804, -4.514, 26.618], [-11.886, -8.05, 26.618], [-8.187, 0.125, 28.7], [-8.442, 3.219, 28.7], [-7.931, -2.968, 28.7], [-12.014, -6.503, 28.7], [-12.269, -3.41, 28.7], [-11.758, -9.596, 28.7], [-6.146, 1.893, 28.7], [-14.054, -8.271, 28.7], [-5.89, -1.2, 28.7], [-9.972, -4.735, 28.7], [-10.228, -1.642, 28.7], [-9.717, -7.829, 28.7]]}, "structure_relaxed_by_DFT": {"cell_angstrom": [[-4.592, 2.651, 0.0], [-7.654, -13.257, 0.0], [0.0, 0.0, 34.2]], "elements": ["Ti", "Ti", "Ti", "Ti", "Ti", "Ti", "Ti", "Ti", "Ti", "Ti", "C", "C", "C", "C", "C", "C", "C", "C", "C", "C", "Ti", "Ti", "Ti", "Ti", "Ti", "Ti", "Ti", "Ti", "Ti", "Ti", "C", "C", "C", "C", "C", "C", "C", "C", "C", "C", "Ti", "Ti", "Ti", "Ti", "Ti", "Ti", "Ti", "Ti", "Ti", "Ti", "Si", "Si", "Si", "Si", "Si", "Si", "Si", "Si", "Si", "Si", "Ti", "Ti", "Ti", "Ti", "Ti", "Ti", "Ti", "Ti", "Ti", "Ti", "C", "C", "C", "C", "C", "C", "C", "C", "C", "C", "Ti", "Ti", "Ti", "Ti", "Ti", "Ti", "Ti", "Ti", "Ti", "Ti", "C", "C", "C", "C", "C", "C", "C", "C", "C", "C", "Ti", "Ti", "Ti", "Ti", "Ti", "Ti", "Ti", "Ti", "Ti", "Ti", "Si", "Si", "Si", "Si", "Si", "Si", "Si", "Si", "Si", "Si", "Cr", "Cr", "Cr", "Cr", "Cr", "Cr", "Cr", "Cr", "Cr", "Cr", "Cr", "Cr", "Cr", "Cr", "Cr", "Cr", "Cr", "Cr", "Cr", "Cr", "Cr", "Cr", "Cr", "Cr", "Cr", "Cr", "Cr", "Cr", "Cr", "Cr", "Cr", "Cr", "Cr", "Cr", "Cr", "Cr", "Cr", "Cr", "Cr", "Cr", "Cr", "Cr", "Cr", "Cr", "Cr", "Cr", "Cr", "Cr"], "positions_angstrom": [[-9.184, -8.837, 5.5], [-7.653, -11.488, 5.5], [-7.653, -6.186, 5.5], [-6.122, -8.837, 5.5], [-6.122, -3.534, 5.5], [-4.591, -6.186, 5.5], [-4.591, -0.883, 5.5], [-3.06, -3.534, 5.5], [-10.714, -11.488, 5.5], [-1.53, -0.883, 5.5], [-7.653, -9.721, 6.531], [-10.714, -9.721, 6.531], [-6.122, -7.069, 6.531], [-9.184, -7.069, 6.531], [-4.591, -4.418, 6.531], [-7.653, -4.418, 6.531], [-3.061, -1.767, 6.531], [-6.122, -1.767, 6.531], [-9.184, -12.372, 6.531], [-4.591, 0.885, 6.531], [-10.715, -7.953, 7.865], [-9.184, -10.605, 7.865], [-9.184, -5.302, 7.865], [-7.653, -7.953, 7.865], [-7.653, -2.651, 7.865], [-6.122, -5.302, 7.865], [-6.122, 0.001, 7.865], [-4.592, -2.651, 7.865], [-12.245, -10.605, 7.865], [-3.061, 0.001, 7.865], [-9.184, -8.837, 9.128], [-7.653, -11.488, 9.128], [-7.653, -6.186, 9.128], [-6.123, -8.837, 9.128], [-6.123, -3.534, 9.128], [-4.592, -6.186, 9.128], [-4.592, -0.883, 9.128], [-3.061, -3.534, 9.128], [-10.715, -11.488, 9.128], [-1.53, -0.883, 9.128], [-7.654, -9.721, 10.231], [-10.715, -9.721, 10.231], [-6.123, -7.07, 10.231], [-9.184, -7.07, 10.231], [-4.592, -4.418, 10.231], [-7.654, -4.418, 10.231], [-3.061, -1.767, 10.231], [-6.123, -1.767, 10.231], [-9.184, -12.372, 10.231], [-4.592, 0.884, 10.231], [-6.123, -10.605, 12.272], [-9.185, -10.605, 12.272], [-4.592, -7.954, 12.272], [-7.654, -7.954, 12.272], [-3.062, -5.303, 12.272], [-6.123, -5.303, 12.272], [-1.531, -2.651, 12.272], [-4.592, -2.651, 12.272], [0.0, 0.0, 12.272], [-3.062, 0.0, 12.272], [-7.654, -9.733, 14.291], [-10.714, -9.731, 14.294], [-6.123, -7.078, 14.295], [-9.183, -7.079, 14.293], [-4.592, -4.428, 14.294], [-7.654, -4.426, 14.294], [-3.059, -1.776, 14.293], [-6.123, -1.779, 14.291], [-1.531, 0.877, 14.294], [-4.592, 0.876, 14.295], [-9.183, -8.85, 15.401], [-7.653, -11.5, 15.404], [-7.652, -6.195, 15.402], [-6.12, -8.849, 15.4], [-6.123, -3.546, 15.404], [-4.594, -6.195, 15.407], [-4.59, -0.894, 15.4], [-3.06, -3.547, 15.4], [-10.717, -11.498, 15.407], [-1.529, -0.892, 15.402], [-6.12, -10.618, 16.681], [-9.184, -10.623, 16.676], [-4.59, -7.964, 16.673], [-7.648, -7.975, 16.675], [-3.062, -5.32, 16.676], [-6.127, -5.308, 16.681], [-1.525, -2.672, 16.676], [-4.589, -2.664, 16.68], [-0.003, -0.005, 16.682], [-3.059, -0.009, 16.672], [-7.638, -9.74, 17.946], [-10.725, -9.729, 17.976], [-6.128, -7.085, 17.974], [-9.179, -7.096, 17.946], [-4.602, -4.426, 17.976], [-7.657, -4.425, 17.98], [-3.056, -1.793, 17.945], [-6.108, -1.785, 17.946], [-9.188, -12.379, 17.98], [-4.598, 0.869, 17.974], [-9.173, -8.887, 19.048], [-7.644, -11.461, 19.088], [-7.669, -6.213, 19.03], [-6.08, -8.858, 19.073], [-6.113, -3.506, 19.088], [-4.631, -6.187, 19.071], [-4.55, -0.904, 19.072], [-3.05, -3.584, 19.048], [-3.1, 1.767, 19.072], [-1.546, -0.91, 19.03], [-5.504, -10.414, 21.152], [-9.363, -10.812, 21.158], [-4.44, -7.901, 21.106], [-7.609, -8.994, 21.232], [-3.24, -5.509, 21.158], [-6.549, -5.15, 21.117], [-1.486, -3.691, 21.232], [-3.972, -2.459, 21.152], [-8.08, -13.104, 21.117], [-2.909, 0.053, 21.107], [-6.16, 0.812, 22.897], [-6.289, 3.532, 23.216], [-10.374, -0.281, 22.972], [-10.144, -6.141, 23.092], [-9.943, -3.145, 23.116], [-14.076, -6.604, 23.097], [-8.613, 1.813, 23.092], [-3.82, 2.158, 23.117], [-7.953, -1.301, 23.096], [-12.284, -4.491, 22.897], [-7.82, -4.422, 23.217], [-11.905, -8.235, 22.972], [-8.225, 0.231, 25.13], [-8.475, 3.31, 25.161], [-7.906, -2.879, 25.176], [-12.055, -6.406, 25.141], [-12.289, -3.314, 25.167], [-11.738, -9.528, 25.155], [-6.166, 1.989, 25.167], [-14.029, -8.182, 25.176], [-5.932, -1.103, 25.141], [-10.006, -4.644, 25.161], [-10.207, -1.575, 25.155], [-9.755, -7.724, 25.131], [-6.03, 0.433, 27.216], [-6.286, 3.526, 27.216], [-10.368, -0.009, 27.216], [-9.857, -6.195, 27.216], [-10.112, -3.102, 27.216], [-14.194, -6.637, 27.216], [-8.326, 1.759, 27.217], [-3.989, 2.201, 27.217], [-8.071, -1.334, 27.217], [-12.153, -4.87, 27.217], [-7.816, -4.428, 27.217], [-11.898, -7.963, 27.217], [-8.199, 0.212, 29.299], [-8.454, 3.305, 29.299], [-7.944, -2.881, 29.299], [-12.026, -6.416, 29.299], [-12.281, -3.323, 29.299], [-11.771, -9.51, 29.299], [-6.158, 1.98, 29.299], [-14.067, -8.184, 29.299], [-5.903, -1.114, 29.299], [-9.985, -4.649, 29.299], [-10.24, -1.555, 29.299], [-9.73, -7.742, 29.299]]}, "notes_on_the_results": {"known_limit": "The work to part is the strained film's, while the metal's surface energy is the unstrained one. The contact angle, the cap on the work of adhesion and any interface energy therefore mix the two, and may be biased where the strain changes the film's area by over 5%, as it does in this cell. The size of that bias wasn't calculated. ", "warnings": ["Some of the ceramic's atoms have moments in the joined cell, so its bare slab was relaxed with spin too, from those moments. That lowered it by 0.31 J/m², with moments that ended at up to 0.47 μB. The work to part allows for this, though only roughly, since the two cells' moments needn't be arranged alike. The ceramic's surface energy doesn't.", "By PET-MAD's energies of known phases, these two would react, by 0.03 eV an atom. This is their contact before any new phase has grown."]}, "run_times": ["search of a film's placings with PET-MAD (168 atoms): 173 s on 16 vCPUs (AMD EPYC).", "r²SCAN+rVV10 relaxation of a slab in our DFT code, 2 runs (120 to 168 atoms): 2,392 to 2,452 s each on 60 vCPUs (Intel Xeon).", "r²SCAN+rVV10 relaxation of a slab in our DFT code, 5 runs (48 to 120 atoms): 215 to 1,136 s each on 16 vCPUs (AMD EPYC, Intel Xeon)."]}